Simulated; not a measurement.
{"formula": "Li2SiO3", "space_group": "Cmc2_1", "property": "relaxed structure and ground state", "method": {"name": "PBEsol", "program": "VASP 6.6.1", "in_general": "The crystal is relaxed with density functional theory in VASP, a plane-wave PAW code, using PBEsol, a GGA functional, with spin. DFT starts from a learned potential's guess (PET-MAD or PET-OMat) where that lies near the starting structure, and from the starting structure too where the guess goes far. A few collinear magnetic orders are tried wherever a moment survives, and the relaxation keeps the starting symmetry unless such an order lowers it. All this is at 0 K, for perfectly ordered crystals, without zero-point energy, spin–orbit coupling, a Hubbard U or long-range dispersion forces. VASP gives the energies, forces and stresses, and our own optimiser moves the atoms and the cell, with the stress corrected for the finite cutoff."}, "values": {"volume_Å3_per_atom": 9.83, "density_g_per_cm3": 2.53, "formation_energy_eV_per_atom": -2.587, "band_gap_eV": 5.17, "least_direct_gap_eV": 5.48, "magnetic_order": "none"}, "structure": {"cell": {"a": 9.386, "b": 5.383, "c": 4.668}, "sites": [["Li", "8b", 0.1739, 0.1562, 0], ["Si", "4a", 0, 0.3279, 0.4962], ["O", "4a", 0, 0.383, 0.8529], ["O", "8b", 0.1457, 0.1899, 0.4133]], "relaxed_in": "PBEsol", "starting_structure": "a measured one from the Crystallography Open Database", "before_relaxation": {"space_group": "Cmc2_1", "cell": {"a": 9.394, "b": 5.404, "c": 4.649}, "sites": [["Li", "8b", 0.1737, 0.1551, 0], ["Si", "4a", 0, 0.3297, 0.4936], ["O", "4a", 0, 0.3857, 0.8485], ["O", "8b", 0.1446, 0.1923, 0.4132]]}}, "measured": ["Measured at 298 K: a = 9.394 Å, b = 5.404 Å and c = 4.649 Å (Arima et al., Journal of the Ceramic Society of Japan, 2023; COD 1572506). The relaxed volume is 0.1% smaller. In the measured cell, the relaxed fractional coordinates put every atom within 0.03 Å of its measured place."], "notes_on_the_results": {"notes": ["Relaxed Li₂SiO₃: space group Cmc2_1, 12 atoms in the primitive cell, 9.83 Å³ per atom, 2.53 g/cm³", "Neighbours: Li has 4 O at 1.92 to 2.15 Å [LiO₄ tetrahedron, uneven bonds, angles 99 to 119°; 1 more O at 2.76 Å]. Si has 4 O (2 at 1.60 and 2 at 1.69 Å) [SiO₄ tetrahedron, angles 103 to 117°]. O1 has 2 Si at 1.69 Å (123° apart) and 2 Li at 2.15 Å. O2 has 1 Si at 1.60 Å and 3 Li (1 at 1.92, 1 at 1.93 and 1 at 1.96 Å). The shortest Li–Li distance is 2.88 Å, Si–Si 2.98 Å and Li–Si 2.98 Å.", "Formation energy: −2.587 eV per atom, from bcc Li (space group Im-3m), Si (space group Fd-3m) and O₂ molecules.", "Magnetism: no moments survive from a start with parallel spins.", "Band gap (PBEsol): 5.17 eV, indirect, from the zone-boundary point k = (0, 0, 0.5) to Γ. The least direct gap is 5.48 eV, at Γ. Here k is in the reciprocal axes of the conventional cell."]}, "run_times": {"this_calculation": ["VASP, PBEsol single point, 2 runs (12 atoms): 28 s (48 k-points, spin-polarised, light settings) and 31 s (200 k-points) on 16 vCPUs (AMD EPYC).", "The learned potential PET-OMat, finite-difference Hessian to precondition DFT's relaxation (12 atoms): 12 s on 4 vCPUs (AMD EPYC).", "VASP, PBEsol relaxation (12 atoms, 48 k-points, 3 steps): 55 s on 16 vCPUs (AMD EPYC).", "VASP, PBEsol single point with band energies (12 atoms, 96 k-points, bands at 137 k-points): 46 s on 16 vCPUs (AMD EPYC).", "Together these used 43 vCPU-minutes."]}}